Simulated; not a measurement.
{"formula": "BiAlO3", "space_group": "C2/c", "property": "Bader charges", "method": {"name": "r²SCAN, with Bader's analysis of the density", "program": "our DFT code", "known_error": "In our tests on over 100 crystals, our DFT code's and VASP's mean charges of an element differed by 0.01 e in the median, and by about 0.3 e at most, in perchlorates, where our DFT code's match a calculation with all the electrons."}, "notes": ["A Bader charge is not an oxidation state: in a salt it's usually smaller, and in an alloy it also counts how the atoms share the space.", "Our own script averages the atoms' charges, and gives any maximum of the density on a bond between two like atoms of a non-metal or metalloid to those atoms.", "The values leave out spin–orbit coupling.", "The remaining notes are on the crystal's structure and ground state.", "With spin–orbit coupling a gap in r²SCAN is usually too narrow, so it needn't be nearer the real one than the gap without."], "caution": "The crystal's structure or ground state is in some doubt; see the notes after the results.", "structure": {"cell": {"a": 9.248, "b": 5.395, "c": 9.315, "beta": 108.83}, "sites": [["Bi", "8f", 0.132, 0.2108, 0.6316], ["Al", "4c", 0.25, 0.25, 0], ["Al", "4e", 0, 0.2484, 0.25], ["O", "8f", 0.096, 0.2114, 0.0964], ["O", "8f", 0.1396, 0.0214, 0.8518], ["O", "8f", 0.1453, 0.478, 0.3658]], "relaxed_in": "r²SCAN", "starting_structure": "a calculated one from the Alexandria database"}, "values": {"mean_charges_e": {"Bi": 1.97, "Al": 2.59, "O": -1.52}, "mean_basin_volumes_Å3": {"Bi": 16.1, "Al": 3.2, "O": 11.9}}, "ground_state": {"method": "r²SCAN", "program": "our DFT code", "energy_above_hull_meV_per_atom": 67, "magnetic_order": "none"}, "notes_on_the_results": {"notes": ["The remaining notes are on the crystal's structure and ground state.", "Another structure of this formula, one built by analogy with a form of BiGaO₃, in space group Pcca, lies 21 meV per atom below the crystal.", "Another structure of this formula, a measured one (COD 4002369) in space group R3c, lies 14 meV per atom below the crystal.", "Without spin–orbit coupling, a wide gap in r²SCAN of an oxide of Bi is typically within about 10% of the measured edge of absorption."]}, "run_times": {"this_property": ["Our DFT code, r²SCAN single point with Bader charges (20 atoms, 196 k-points): 9 s on 16 vCPUs (AMD EPYC)."]}}